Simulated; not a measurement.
{"formula": "Ni2Pt3O8", "space_group": "C2/m", "property": "magnetic ordering temperature, exchange couplings and magnons", "method": {"name": "r²SCAN+U (U = 2.4 eV on Ni) fit to collinear orders' energies, with a classical Monte Carlo", "program": "The DFT code and UppASD 6.0.2", "known_error": "On oxides and fluorides with a U it was mostly too low, and came within a quarter of the measured ordering temperature for 7 of 9 in our first test but only 1 of 11 in a second, where it gave 0.1 to 2 times the measured one, and it was far too high for a ferromagnetic iodide."}, "notes": ["The couplings are from the energies of collinear orders, with the relaxed crystal held. 19 runs were made, in cells of up to 26 atoms. The k-meshes have 32 to 64 points.", "The magnons are from linear spin-wave theory without anisotropy.", "The Curie–Weiss temperature is much rougher than an ordering temperature, and can have the wrong sign where couplings compete.", "A coupling's neighbours are the number of such pairs that an atom of its first site has, on average.", "With the same couplings, quantum spins S would have mean-field and Curie–Weiss temperatures (S + 1)/S times as large as these classical ones.", "With a U the couplings and magnons may still be too strong. Classical spins order too low, which can hide that in the temperature.", "The values leave out spin–orbit coupling.", "The remaining notes are on the crystal's structure and ground state.", "In our tests on oxides of divalent Mn or Ni, the gap in r²SCAN with a U was mostly too narrow, by up to 1.8 eV.", "r²SCAN+U can choose the wrong magnetic order, or give one to a crystal that really has none."], "structure": {"cell": {"a": 9.309, "b": 6.033, "c": 5.273, "beta": 97.77}, "sites": [["Ni", "4i", 0.2978, 0, 0.9421], ["Pt", "2a", 0, 0, 0], ["Pt", "4h", 0, 0.2523, 0.5], ["O", "4i", 0.1078, 0, 0.355], ["O", "4i", 0.3894, 0, 0.6299], ["O", "8j", 0.1238, 0.2312, 0.8494]], "relaxed_in": "r²SCAN+U (U = 2.4 eV on Ni)", "starting_structure": "a calculated one from the Alexandria database"}, "values": {"neel_temperature_K": 24, "mean_field_temperature_K": 37, "curie_weiss_temperature_K": -35, "model_keeps_the_order": true, "magnon_bandwidth_meV": 10, "fastest_magnon_speed_km_per_s": 4.0, "slowest_magnon_speed_km_per_s": 2.6, "mean_spins_with_what_they_induce_μB": {"Ni": 2.0}, "chief_couplings": [{"pair": "Ni–Ni", "distance_Å": 3.23, "neighbours": 2, "spins": "opposed", "J_meV": -2.97}, {"pair": "Ni–Ni", "distance_Å": 3.73, "neighbours": 1, "spins": "opposed", "J_meV": -1.93}, {"pair": "Ni–Ni", "distance_Å": 5.27, "neighbours": 2, "spins": "parallel", "J_meV": 0.05}, {"pair": "Ni–Ni", "distance_Å": 5.52, "neighbours": 2, "spins": "opposed", "J_meV": -0.07}, {"pair": "Ni–Ni", "distance_Å": 5.55, "neighbours": 4, "spins": "parallel", "J_meV": 0.1}, {"pair": "Ni–Ni", "distance_Å": 5.66, "neighbours": 1, "spins": "opposed", "J_meV": -0.49}, {"pair": "Ni–Ni", "distance_Å": 6.03, "neighbours": 2, "spins": "parallel", "J_meV": -0.17}, {"pair": "Ni–Ni", "distance_Å": 6.38, "neighbours": 1, "spins": "opposed", "J_meV": -0.66}, {"pair": "Ni–Ni", "distance_Å": 6.74, "neighbours": 1, "spins": "opposed", "J_meV": -0.13}, {"pair": "Ni–Ni", "distance_Å": 7.21, "neighbours": 4, "spins": "parallel", "J_meV": 0.05}]}, "ground_state": {"method": "r²SCAN+U", "program": "dft", "energy_above_hull_meV_per_atom": 52, "magnetic_order": "antiferromagnetic"}, "notes_on_the_results": {"notes": ["They are fitted to E = −Σ J e·e over pairs of unit vectors, so a positive J favours parallel spins. There are 10 couplings, out to 7.2 Å, which take in those of longer bonds. The fit has no separate term for 3 bonds within that reach, the shortest at 6.54 Å, so their couplings are either missing or taken in by others. The fit misses the energies by 0.01 meV per spin, where those energies span 9.3 meV per spin.", "All of one atom's couplings add up to: Ni +9.66 meV. In such a sum each counts as positive where it favours this order. In the model, parallel spins lie 9.3 meV per spin above this order, with the structure held.", "In the model this order is stable against every small turn, so no spiral, canting or other order lies lower."]}, "run_times": {"this_property": ["r²SCAN+U single point, 2 runs (13 atoms, 64 k-points, spin-polarised): 14 to 15 s each on 4 vCPUs (AMD EPYC).", "r²SCAN+U single point, 17 runs (26 atoms, spin-polarised): from 9 s to 18 s (both of those: 36 k-points) on 16 vCPUs (AMD EPYC), summing to 3.5 min.", "UppASD, classical Heisenberg Monte Carlo temperature scan with the model's ground state and spin waves (2 spins and 20 couplings per cell, supercells of some thousands of spins): 23 s on 16 vCPUs (Intel Xeon).", "Together these used 64 vCPU-minutes."]}}